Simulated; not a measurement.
{"formula": "Ba2Au3ZnGa4", "space_group": "P-4m2", "property": "electric field gradients and quadrupole couplings", "method": {"name": "r²SCAN", "program": "dft", "known_error": "In our tests on 74 crystals, 83 quadrupole couplings of various elements lay typically 10% from the measured ones, and within 25% four times in five, though small ones can be far off."}, "notes": ["The gradients are for atoms at rest. Vzz is the tensor's principal value of largest size. A coupling is the size of eQVzz/h, for the isotope's tabulated quadrupole moment Q (Stone, IAEA, INDC(NDS)-0833, 2021). A site's number counts its element's sites in the structure's order. The gradients are calculated with harder PAW data than usual, which can change the gradients at elements other than Au by about a tenth.", "Spin–orbit coupling is left out, which can move the gradients at and beside Au. In our tests it moved some heavy elements' by next to nothing, and Bi's in Bi₂Se₃ by over half."], "caution": "Some of these results are doubtful; see the notes after them.", "structure": {"cell": {"a": 4.616, "c": 10.614}, "sites": [["Ba", "2g", 0, 0.5, 0.2494], ["Au", "1a", 0, 0, 0], ["Au", "2g", 0, 0.5, 0.6243], ["Zn", "1b", 0.5, 0.5, 0], ["Ga", "1c", 0.5, 0.5, 0.5], ["Ga", "1d", 0, 0, 0.5], ["Ga", "2g", 0, 0.5, 0.8767]], "relaxed_in": "r²SCAN", "starting_structure": "a calculated one from the Alexandria database"}, "values": {"sites": {"Ba": {"Vzz_1e21_V_per_m2": 3.24, "asymmetry": 0.12, "isotope": "137Ba", "quadrupole_coupling_size_MHz": 18.5, "highest_NQR_line_MHz": 9.28}, "Zn": {"Vzz_1e21_V_per_m2": -1.05, "asymmetry": 0.0, "isotope": "67Zn", "quadrupole_coupling_size_MHz": 3.11, "highest_NQR_line_MHz": 0.932}, "Ga1": {"Vzz_1e21_V_per_m2": -1.99, "asymmetry": 0.0, "isotope": "69Ga", "quadrupole_coupling_size_MHz": 8.23, "highest_NQR_line_MHz": 4.12}, "Ga2": {"Vzz_1e21_V_per_m2": -2.07, "asymmetry": 0.0, "isotope": "69Ga", "quadrupole_coupling_size_MHz": 8.55, "highest_NQR_line_MHz": 4.28}, "Ga3": {"Vzz_1e21_V_per_m2": -1.6, "asymmetry": 0.43, "isotope": "69Ga", "quadrupole_coupling_size_MHz": 6.6, "highest_NQR_line_MHz": 3.4}}}, "ground_state": {"method": "r²SCAN", "program": "dft", "energy_above_hull_meV_per_atom": 32, "magnetic_order": "none"}, "notes_on_the_results": {"notes": ["At Au2, a coarser mesh of k-points changes the gradient by 23%.", "By Löwdin's projections, Au1's d orbitals hold 9.62 electrons, and dxy + dx²−y² − (dxz + dyz)/2 − dz² is 0.00, with z along the axis of Vzz; Au2's d orbitals hold 9.56 electrons, and dxy + dx²−y² − (dxz + dyz)/2 − dz² is +0.01, with z along the axis of Vzz. These counts move charge from anions to cations, so they compare only between sites with like neighbours, and to about 0.03 electron. A positive imbalance makes Vzz more positive, but uneven p orbitals, which aren't counted, often outweigh it.", "At Ba, Zn, Ga1, Ga2 and Ga3, a coarser mesh of k-points may change the gradient by up to a quarter, or by 0.04 × 10²¹ V/m² where it is small.", "Where the asymmetry is near 1, Vzz's sign and axis say little."]}, "run_times": {"this_property": ["r²SCAN single point with electric field gradients (10 atoms, 1,690 k-points, 800 eV cutoff): 1.7 min on 16 vCPUs (AMD EPYC).", "r²SCAN single point with electric field gradients (10 atoms, 784 k-points, 800 eV cutoff): 2.7 min on 4 vCPUs (AMD EPYC).", "r²SCAN single point (10 atoms, 384 k-points): 40 s on 4 vCPUs (AMD EPYC).", "Together these used 40 vCPU-minutes."]}}